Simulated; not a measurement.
{"formula": "Ti2Se3", "space_group": "R-3", "property": "plasma frequency and Fermi velocity", "method": {"name": "r²SCAN", "program": "The DFT code and BoltzTraP2 26.3.1", "known_error": "In our tests on 28 metals, its plasma frequencies missed the measured ones by 13% in the median and were mostly too high, most of all in the magnets Fe and FeSn, at 1.7 and 2.6 times the measured."}, "notes": ["BoltzTraP2 interpolated the bands from 455 irreducible k-points. The sums over the Fermi surface are at 300 K, without spin–orbit coupling. The plasma frequency is Drude's, unscreened. All electrons are taken to have one mean free path λ, which isn't calculated. Correlations that make electrons heavier are left out.", "These are the figures of the magnetic order that is given, and can change much with that order.", "The remaining notes are on the crystal's structure and ground state.", "Without a U, r²SCAN can turn an insulating sulfide or selenide with moments into a metal, as r²SCAN did GaV₄S₈ in our tests, though most such metals had no gap in HSE06 either.", "r²SCAN can give a metal moments that are too large, or that the real one lacks, and can choose the wrong order."], "caution": "The crystal's structure or ground state is in some doubt; see the notes after the results.", "values": {"plasma_frequency_eV": 1.54, "rms_fermi_velocity_1e5_m_per_s": 1.88, "resistivity_times_mean_free_path_1e-16_ohm_m2": 42.3, "lowest_plasma_frequency_eV": 0.83, "highest_plasma_frequency_eV": 1.8, "resistivity_times_mean_free_path_along_best_axis_1e-16_ohm_m2": 32.4, "resistivity_times_mean_free_path_along_worst_axis_1e-16_ohm_m2": 110, "spin_polarisation_of_current_percent": 26}, "structure": {"cell": {"a": 6.298, "c": 17.931}, "sites": [["Ti", "3a", 0, 0, 0], ["Ti", "3b", 0, 0, 0.5], ["Ti", "6c", 0, 0, 0.163], ["Se", "18f", 0.0007, 0.3375, 0.9181]], "relaxed_in": "r²SCAN", "starting_structure": "a calculated one from the Alexandria database"}, "ground_state": {"method": "r²SCAN", "program": "dft", "energy_above_hull_meV_per_atom": 3, "magnetic_order": "ferromagnetic", "kind_of_order_is_decided_in_this_method": false}, "notes_on_the_results": {"notes": ["The plasma frequency is 1.80 eV in the ab plane and 0.83 along c, with a root mean square of 1.54.", "The resistivity times λ is 32.4 × 10⁻¹⁶ Ω m² in the ab plane and 110 along c, with a harmonic mean of 42.3.", "The mean plasma frequency is 1.23 eV for the majority spin and 0.94 eV for the minority spin, which add in squares. In these sums the two spins have 0.27 and 0.25 states per eV and atom, with root-mean-square velocities of 2.08 and 1.65 × 10⁵ m/s. With one relaxation time, the current's spin polarisation is 26%, in favour of the majority spin.", "The remaining notes are on the crystal's structure and ground state.", "The magnetic order is undecided, since the lowest states are too close to rank with confidence."]}, "run_times": {"this_property": ["r²SCAN single point with band energies, 5 runs (10 atoms, 8×8×8 k-mesh, spin-polarised): from 19 s (bands at 74 k-points) to 56 s (bands at 320 k-points) on 16 vCPUs (AMD EPYC), summing to 2.7 min.", "BoltzTraP2, band interpolation and Boltzmann transport, 3 runs (10 atoms, 9 bands): from 4 s (74 irreducible k-points) to 5 s (455 irreducible k-points) on 4 vCPUs (Intel Xeon), summing to 14 s.", "Together these used 44 vCPU-minutes."]}}